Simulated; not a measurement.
{"formula": "KLiThS3", "space_group": "Cmcm", "property": "effective masses", "method": {"name": "r²SCAN+rVV10 without spin–orbit coupling or phonons, as the bare bands' conductivity masses, averaged over each edge's carriers at 300 K", "program": "The DFT code and BoltzTraP2 26.3.1", "known_error": "We have no test on the bands of thorium, whose masses depend strongly on the functional."}, "notes": ["A carrier's mass is the harmonic mean over directions.", "The distance to the next band is the least at one k-point, among the states within 0.1 eV of the edge.", "In reality an actinide's 5f bands are much changed by spin–orbit coupling and by correlation, which are left out, so the figures for any edge that is made of them are only a rough guide.", "Coordinates of k are in the reciprocal axes of the conventional cell.", "The remaining notes are on the crystal's structure and ground state.", "The gap in r²SCAN+rVV10 is typically 20 to 30% too narrow, by our tests."], "caution": "Some of these results are doubtful; see the notes after them.", "structure": {"cell": {"a": 4.178, "b": 13.432, "c": 10.776}, "sites": [["K", "4c", 0, 0.2586, 0.25], ["Li", "4c", 0, 0.5362, 0.25], ["Th", "4a", 0, 0, 0], ["S", "4c", 0, 0.9413, 0.25], ["S", "8f", 0, 0.3721, 0.5608]], "relaxed_in": "r²SCAN+rVV10", "starting_structure": "a calculated one from the Open Quantum Materials Database"}, "values": {"electron_mass_mₑ": 0.96, "electron_masses_by_direction_mₑ": {"along a": 0.71, "along b": 0.92, "along c": 1.6}, "electron_density_of_states_mass_mₑ": 1.0, "effective_density_of_conduction_states_at_300_K_per_cm3": 2.5e+19, "conduction_bottom_at": "zone-boundary point k = (0, 1, 0)", "distance_to_the_next_conduction_band_eV": 0.22, "hole_mass_mₑ": 1.9, "hole_masses_by_direction_mₑ": {"along a": 1.0, "along b": 2.5, "along c": 5.8}, "hole_density_of_states_mass_mₑ": 5.6, "effective_density_of_valence_states_at_300_K_per_cm3": 3.3e+20, "valence_top_at": "near k = (0.3, 1, 0.12)", "distance_to_the_next_valence_band_eV": 0.0}, "ground_state": {"method": "r²SCAN+rVV10", "program": "dft", "energy_above_hull_meV_per_atom": 16, "magnetic_order": "none"}, "notes_on_the_results": {"notes": ["HSE06 puts the valence top at zone-boundary point k = (0, 1, 0), so the holes' masses may differ from these."]}, "run_times": {"this_property": ["r²SCAN+rVV10 single point with band energies, 6 runs (12 atoms, 48 k-points): from 4 s (bands at 42 k-points) to 17 s (bands at 320 k-points) on 16 vCPUs, summing to 62 s.", "r²SCAN+rVV10 single point with band energies (12 atoms, 48 k-points, bands at 1 k-point): 16 s on 4 vCPUs (Intel Xeon).", "BoltzTraP2, band interpolation and Boltzmann transport (12 atoms, 8 bands, 577 irreducible k-points): 22 s on 4 vCPUs (AMD EPYC).", "Together these used 19 vCPU-minutes."]}}